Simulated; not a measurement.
{"series": "Ta on Al's site in Al2O3, at each charge, as a scatterer of heat", "what_changes": "the charge", "about": "These values are gathered from the members' own records, and the series may have further members that aren't given here. A pair of members is compared in the methods that have both. The methods disagree on it if two put it in opposite orders, each by more than any stated margin, and it's otherwise too close to tell if one is within that margin. Signs are counted likewise. A percentage is null where the mean size is within the margin. Agreement between methods doesn't show that they're right.", "quantities": [{"quantity": "the thermal resistivity that 1e20 defects per cm³ add at 300 K, in m K/kW", "methods_and_checks": ["Each value is from VASP's force constants in that method, our T-matrix for one defect, and phono3py's Boltzmann equation, with our own sum over the three lowest branches. HSE06 and PBEsol take part of their force constants from r²SCAN, so the three aren't independent. Scattering by free carriers is left out, and for dopants that give them the measured added resistivity is typically four times r²SCAN's. For other impurities r²SCAN's is typically off by a factor of 1.6, either way. Both missed our pass mark of 1.5. Defects nearly always lower the conductivity, so the tally of signs says little here."], "members": [{"member": "a charge of +2", "r²SCAN": 13.8, "HSE06": 14.1, "PBEsol": 14.4}, {"member": "a charge of 0", "note": "It's rough in HSE06, for a reason that its own record gives.", "r²SCAN": 15.8, "HSE06": 14.8, "PBEsol": 15.8}], "agreement": {"all methods": {"on_each_member's_sign": {"agree": 2, "disagree": 0}, "on_each_pair's_order": {"agree": 1, "disagree": 0}}, "HSE06 against r²SCAN": {"on_each_member's_sign": {"agree": 2, "disagree": 0}, "on_each_pair's_order": {"agree": 1, "disagree": 0}, "mean_difference": -0.35, "mean_absolute_difference_as_percent_of_the_mean_size": 4.4, "mean_absolute_difference_in_changes_between_members_as_percent_of_their_mean_size": 65.0}, "PBEsol against r²SCAN": {"on_each_member's_sign": {"agree": 2, "disagree": 0}, "on_each_pair's_order": {"agree": 1, "disagree": 0}, "mean_difference": 0.3, "mean_absolute_difference_as_percent_of_the_mean_size": 2.0, "mean_absolute_difference_in_changes_between_members_as_percent_of_their_mean_size": 30.0}}}, {"quantity": "the fall in the conductivity, as a mean over directions, at 300 K with 1e20 defects per cm³, in per cent", "methods_and_checks": ["Each value is from VASP's force constants in that method, our T-matrix for one defect, and phono3py's Boltzmann equation, with our own sum over the three lowest branches. HSE06 and PBEsol take part of their force constants from r²SCAN, so the three aren't independent. Scattering by free carriers is left out, and for dopants that give them the measured added resistivity is typically four times r²SCAN's. For other impurities r²SCAN's is typically off by a factor of 1.6, either way. Both missed our pass mark of 1.5. Defects nearly always lower the conductivity, so the tally of signs says little here."], "members": [{"member": "a charge of +2", "r²SCAN": 34.9, "HSE06": 34.1, "PBEsol": 34.1}, {"member": "a charge of 0", "note": "It's rough in HSE06, for a reason that its own record gives.", "r²SCAN": 38.1, "HSE06": 35.2, "PBEsol": 36.3}], "agreement": {"margin": 1.0, "all methods": {"on_each_member's_sign": {"agree": 2, "disagree": 0}, "on_each_pair's_order": {"agree": 1, "disagree": 0}}, "HSE06 against r²SCAN": {"on_each_member's_sign": {"agree": 2, "disagree": 0}, "on_each_pair's_order": {"agree": 1, "disagree": 0}, "mean_difference": -1.85, "mean_absolute_difference_as_percent_of_the_mean_size": 5.1, "mean_absolute_difference_in_changes_between_members_as_percent_of_their_mean_size": 65.6}, "PBEsol against r²SCAN": {"on_each_member's_sign": {"agree": 2, "disagree": 0}, "on_each_pair's_order": {"agree": 1, "disagree": 0}, "mean_difference": -1.3, "mean_absolute_difference_as_percent_of_the_mean_size": 3.6, "mean_absolute_difference_in_changes_between_members_as_percent_of_their_mean_size": 31.3}}}, {"quantity": "the guest's mean stiffness against being moved alone, as a change in per cent from that of the atom that it replaces", "methods_and_checks": ["Each value is from VASP's force constants in that method, our T-matrix for one defect, and phono3py's Boltzmann equation, with our own sum over the three lowest branches. HSE06 and PBEsol take part of their force constants from r²SCAN, so the three aren't independent. Scattering by free carriers is left out, and for dopants that give them the measured added resistivity is typically four times r²SCAN's. For other impurities r²SCAN's is typically off by a factor of 1.6, either way. Both missed our pass mark of 1.5."], "members": [{"member": "a charge of +2", "r²SCAN": 80.0, "HSE06": 86.0, "PBEsol": 82.0}, {"member": "a charge of 0", "note": "It's rough in HSE06, for a reason that its own record gives.", "r²SCAN": 36.0, "HSE06": 49.0, "PBEsol": 49.0}], "agreement": {"margin": 2.0, "all methods": {"on_each_member's_sign": {"agree": 2, "disagree": 0}, "on_each_pair's_order": {"agree": 1, "disagree": 0}}, "HSE06 against r²SCAN": {"on_each_member's_sign": {"agree": 2, "disagree": 0}, "on_each_pair's_order": {"agree": 1, "disagree": 0}, "mean_difference": 9.5, "mean_absolute_difference_as_percent_of_the_mean_size": 16.4, "mean_absolute_difference_in_changes_between_members_as_percent_of_their_mean_size": 15.9}, "PBEsol against r²SCAN": {"on_each_member's_sign": {"agree": 2, "disagree": 0}, "on_each_pair's_order": {"agree": 1, "disagree": 0}, "mean_difference": 7.5, "mean_absolute_difference_as_percent_of_the_mean_size": 12.9, "mean_absolute_difference_in_changes_between_members_as_percent_of_their_mean_size": 25.0}}}]}